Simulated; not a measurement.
{"formula": "La9In4C", "space_group": "I4/m", "property": "Bader charges", "method": {"name": "r²SCAN, with Bader's analysis of the density", "program": "our DFT code", "known_error": "In our tests on over 100 crystals, our DFT code's and VASP's mean charges of an element differed by 0.01 e in the median, and by about 0.3 e at most, in perchlorates, where our DFT code's match a calculation with all the electrons."}, "notes": ["Sites are numbered by element in the order of the structure's list, and are given only where an element's atoms differ by 0.05 e or more.", "A Bader charge is not an oxidation state: in a salt it's usually smaller, and in an alloy it also counts how the atoms share the space.", "Our own script averages the atoms' charges, and gives any maximum of the density on a bond between two like atoms of a non-metal or metalloid to those atoms.", "Electrons between the atoms, as in an electride, count as an atom's unless the density has a maximum there.", "The remaining notes are on the crystal's structure and ground state.", "r²SCAN can give a metal moments that are too large, or that the real one lacks, and can choose the wrong order."], "caution": "The crystal's structure or ground state is in some doubt; see the notes after the results.", "values": {"mean_charges_e": {"La": 1.06, "In": -1.87, "C": -2.0}, "charges_of_unlike_sites_e": {"La1": 1.32, "La2": 0.86, "La3": 1.19}, "mean_basin_volumes_Å3": {"La": 29.2, "In": 43.5, "C": 18.2}, "electrons_outside_the_atoms_per_formula_unit": 0.02}, "structure": {"cell": {"a": 12.902, "c": 5.465}, "sites": [["La", "2a", 0, 0, 0], ["La", "8h", 0.0979, 0.376, 0], ["La", "8h", 0.3263, 0.5996, 0], ["In", "8h", 0.1106, 0.7619, 0], ["C", "2b", 0, 0, 0.5]], "relaxed_in": "r²SCAN", "starting_structure": "a calculated one, made by putting other elements into a structure from the Materials Project or the Crystallography Open Database and relaxing it with the learned potential PET-OMat"}, "ground_state": {"method": "r²SCAN", "program": "our DFT code", "energy_above_hull_meV_per_atom": 18, "magnetic_order": "antiferromagnetic", "kind_of_order_is_decided_in_this_method": false}, "notes_on_the_results": {"notes": ["The density has maxima away from the nuclei, whose 0.02 electrons per formula unit belong to no atom.", "The remaining notes are on the crystal's structure and ground state.", "The magnetic order is undecided, since the lowest states are too close to rank with confidence."]}, "run_times": {"this_property": ["Our DFT code, r²SCAN single point with Bader charges, 2 runs (28 atoms, 96 k-points, spin-polarised): 2.1 to 2.3 min each on 16 vCPUs (AMD EPYC)."]}}